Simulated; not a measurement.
{"formula": "LaF3", "space_group": "P6_3/mmc", "property": "phonon spectrum", "method": {"name": "harmonic phonons by finite displacements in r²SCAN", "program": "Our DFT code for the forces and phonopy 4.13 for the interpolation, with our own scripts for the force constants and sums", "known_error": "In our tests of r²SCAN, 11 of 136 crystals with a measured structure had an imaginary mode, and in 7 crystals whose lowest mode was at 20i to 73i cm⁻¹, VASP's lay within 9 cm⁻¹ of it."}, "notes": ["The force constants are from frozen waves at 8 distinct wavevectors, on a superlattice that is at least 14 Å across.", "The LO–TO splitting is from Born charges and ε∞ found by perturbation theory in our DFT code with r²SCAN.", "The optical frequencies at Γ are without the shift of the longitudinal modes.", "The zone's boundary is listed only where a wave doubles the cell.", "The dispersion's lines are in the reciprocal axes of the conventional cell, and run from Γ up to the wave that doubles the primitive cell. A point with * is interpolated, which is least sure for the lowest branches, and can make a real mode imaginary. At ζ = 0 the longitudinal modes have their shift for that direction.", "A negative frequency is an imaginary one.", "The remaining notes are on the crystal's structure and ground state.", "A real form can lie above another if it is made at high pressure or temperature. DFT can also misrank two forms, as r²SCAN puts rutile above anatase, and hcp Co above bcc.", "The gap of a halide in r²SCAN is typically 25 to 35% too narrow, by our tests."], "caution": "Some of these results are doubtful; see the notes after them.", "structure": {"cell": {"a": 4.159, "c": 7.341}, "sites": [["La", "2c", "1/3", "2/3", 0.25], ["F", "2b", 0, 0, 0.25], ["F", "4f", "1/3", "2/3", 0.58]], "relaxed_in": "r²SCAN", "starting_structure": "a calculated one from the Materials Project"}, "values": {"has_imaginary_modes": true, "most_imaginary_frequency_cm-1": -104, "most_imaginary_at": "K", "highest_frequency_cm-1": 462, "optical_frequencies_at_gamma_cm-1": [68, 68, 134, 136, 143, 143, 149, 149, 234, 238, 238, 240, 257, 258, 258, 364, 364, 368, 368, 395, 451], "highest_longitudinal_frequency_at_gamma_cm-1": 462, "frequencies_at_zone_boundary_cm-1": {"M": [-45, 19, 45, 77, 105, 121, 140, 142, 165, 178, 194, 203, 234, 255, 271, 274, 290, 293, 326, 350, 360, 402, 415, 457], "L": [45, 45, 61, 61, 118, 118, 133, 133, 172, 172, 191, 191, 264, 264, 271, 271, 296, 296, 356, 356, 362, 362, 435, 435], "A": [45, 45, 45, 45, 114, 114, 147, 147, 147, 147, 199, 199, 248, 248, 248, 248, 327, 327, 366, 366, 366, 366, 454, 454]}, "dispersion_cm-1": {"(ζ, 0, 0)": {"ζ = 0": [0, 0, 0, 68, 68, 134, 136, 143, 143, 149, 234, 238, 238, 240, 257, 258, 258, 290, 364, 368, 368, 395, 451, 462], "ζ = 1/8*": [21, 24, 61, 67, 97, 105, 132, 139, 148, 155, 226, 229, 240, 241, 258, 260, 266, 292, 357, 361, 370, 396, 455, 457], "ζ = 1/4*": [30, 34, 61, 68, 116, 123, 132, 144, 146, 157, 208, 211, 240, 246, 262, 266, 279, 296, 335, 356, 368, 399, 441, 460], "ζ = 3/8*": [-46, 41, 50, 74, 109, 124, 142, 149, 152, 181, 188, 203, 236, 252, 268, 272, 289, 295, 323, 351, 363, 402, 424, 459], "ζ = 5/12*": [-49, 41, 43, 76, 106, 123, 141, 146, 159, 182, 188, 203, 235, 254, 269, 273, 291, 293, 324, 350, 362, 402, 419, 458], "ζ = 1/2": [-45, 19, 45, 77, 105, 121, 140, 142, 165, 178, 194, 203, 234, 255, 271, 274, 290, 293, 326, 350, 360, 402, 415, 457]}, "(ζ, ζ, 0)": {"ζ = 0": [0, 0, 0, 68, 68, 134, 136, 143, 143, 149, 234, 238, 238, 240, 257, 258, 258, 290, 364, 368, 368, 395, 451, 462], "ζ = 1/6": [48, 63, 66, 71, 89, 105, 136, 144, 169, 169, 198, 214, 224, 242, 260, 273, 284, 299, 332, 349, 362, 403, 440, 459], "ζ = 1/4*": [-80, 65, 67, 97, 114, 121, 121, 154, 182, 184, 194, 204, 207, 228, 263, 272, 302, 304, 323, 333, 365, 401, 431, 453], "ζ = 1/3": [-104, 82, 82, 102, 112, 125, 125, 162, 186, 193, 193, 198, 198, 208, 266, 266, 305, 309, 326, 326, 382, 382, 441, 441], "ζ = 1/2": [-45, 19, 45, 77, 105, 121, 140, 142, 165, 178, 194, 203, 234, 255, 271, 274, 290, 293, 326, 350, 360, 402, 415, 457]}, "(0, 0, ζ)": {"ζ = 0": [0, 0, 0, 68, 68, 136, 143, 143, 149, 149, 166, 238, 238, 240, 257, 258, 258, 364, 364, 368, 368, 395, 445, 451], "ζ = 1/8*": [12, 12, 36, 66, 66, 135, 143, 143, 149, 149, 168, 239, 239, 239, 257, 257, 262, 364, 364, 368, 368, 389, 447, 451], "ζ = 1/4*": [24, 24, 61, 61, 70, 131, 144, 144, 149, 149, 174, 230, 241, 241, 255, 255, 277, 365, 365, 368, 368, 373, 450, 452], "ζ = 3/8*": [35, 35, 54, 54, 96, 125, 146, 146, 148, 148, 184, 216, 244, 244, 252, 252, 301, 352, 366, 366, 367, 367, 453, 454], "ζ = 1/2": [45, 45, 45, 45, 114, 114, 147, 147, 147, 147, 199, 199, 248, 248, 248, 248, 327, 327, 366, 366, 366, 366, 454, 454]}}, "density_of_states": {"bin_width_cm-1": 25, "percent_of_modes": [0, 3, 6, 6, 6, 9, 6, 7, 4, 7, 8, 5, 5, 5, 7, 3, 1, 4, 4], "percent_imaginary": 2.3}, "mean_frequency_cm-1": null, "zero_point_energy_meV_per_atom": null, "vibrational_entropy_J_per_K_mol_atoms": null, "isochoric_heat_capacity_J_per_K_mol_atoms": null}, "ground_state": {"method": "r²SCAN", "program": "our DFT code", "energy_above_hull_meV_per_atom": 19, "magnetic_order": "none"}, "notes_on_the_results": {"notes": ["There are imaginary modes at 3 of the 8 wavevectors that were calculated. The lowest calculated mode is 104i cm⁻¹ at K. It has 100% of its kinetic energy on F. F moves furthest. So the crystal would distort at 0 K, unless zero-point motion prevents it. Heat can make such a structure stable, which harmonic phonons can't show.", "The sums over the modes don't count as values, since they need every mode to be real. With every imaginary mode, which is 2.3% of all, taken as a real one of the same size, the sums over the zone give a mean frequency of 226 cm⁻¹, a zero-point energy of 42.1 meV per atom, and at 298 K an entropy of 28.9 and a heat capacity of 22.2 J/(K·mol of atoms). The lowest gap in the spectrum runs from 404 to 415 cm⁻¹.", "The remaining notes are on the crystal's structure and ground state.", "The crystal lies 19 meV per atom above another structure of this formula, a measured one (COD 9017319) in space group P-3c1."]}, "run_times": {"this_property": ["Our DFT code, r²SCAN single point, 17 runs: from 10 s (8 atoms, 144 k-points) to 47 s (16 atoms, 72 k-points) on 4 vCPUs (AMD EPYC), summing to 9.8 min.", "Our DFT code, r²SCAN single point, 13 runs: from 11 s (24 atoms, 48 k-points) to 35 s (48 atoms, 24 k-points) on 16 vCPUs (AMD EPYC), summing to 5.3 min.", "Our DFT code, r²SCAN DFPT permittivity and Born charges with their ground state (8 atoms, 108 k-points, further k-points of its own for the field's response): 18 s on 4 vCPUs (AMD EPYC).", "phonopy, phonon spectrum and thermal properties from given force constants (8 atoms): 2 s on 4 vCPUs (AMD EPYC).", "phonopy, phonon density of states from given force constants (8 atoms): 2 s on 4 vCPUs (AMD EPYC).", "phonopy, phonon dispersion from given force constants (8 atoms): 2 s on 4 vCPUs (AMD EPYC).", "Together these used 2.1 vCPU-hours."]}}